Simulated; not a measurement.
{"formula": "Ba3W2O9", "space_group": "R-3m", "property": "relaxed structure and formation energy", "method": {"name": "r²SCAN", "program": "dft", "known_error": "On oxides and halides in our tests, it missed measured formation enthalpies by 0.07 eV per atom and volumes by 1% on average. Its competing phases and elements may have used any of our builds. Put on one zero, their energies agreed within 0.13 meV per atom in nine of ten, but about one magnetic run in fifty ended in another state."}, "notes": ["A learned potential took the relaxation's first steps, and DFT finished it. No distortion of lower symmetry was looked for, except any that an order of spins or orbitals brings, so the crystal may be unstable against one.", "The values with spin–orbit coupling rest on a further run, with no atom moved. All the others leave it out.", "The hull is built from a list of measured and predicted phases of these elements, in the same method. Most of those were relaxed by a learned potential and then loosely by DFT, which in a few left the potential's cell as it was.", "In our tests the cohesive energies of 22 transition metals missed by 0.4 eV per atom on average, and a compound carries its elements' errors in proportion.", "A label such as Ba1 counts that element's sites, in the structure's order.", "The formation energy is relative to bcc Ba, bcc W and O₂ molecules.", "In a wide-gap oxide of Ti, V, Nb, Ta, Mo or W, the gap in r²SCAN is typically 0 to 15% below the measured edge of absorption, by our tests."], "values": {"formation_energy_eV_per_atom": -2.92, "energy_above_hull_meV_per_atom": 0, "cohesive_energy_eV_per_atom": 6.32, "band_gap_eV": 3.16, "gap_is_direct": false, "least_direct_gap_eV": 3.18, "density_g_per_cm3": 7.71, "volume_Å3_per_atom": 14.21, "magnetic_order": "none", "formation_energy_with_spin_orbit_eV_per_atom": -2.912, "band_gap_with_spin_orbit_eV": 3.09, "least_direct_gap_with_spin_orbit_eV": 3.09, "dimensions_of_bonding": 3, "is_polar": false, "nearest_neighbours_Å": {"W–O": 1.82, "Ba–O": 2.79}, "neighbours": {"Ba1": "12 O (6 at 2.79 and 6 at 2.87 Å) [BaO₁₂ cuboctahedron]", "Ba2": "12 O (3 at 2.85, 6 at 2.89 and 3 at 3.03 Å) [BaO₁₂ anticuboctahedron]", "W": "6 O (3 at 1.82 and 3 at 2.09 Å) [WO₆ octahedron, uneven bonds, angles 87 to 97°]", "O1": "2 W at 2.09 Å (180° apart) and 4 Ba (2 at 2.87 and 2 at 3.03 Å)", "O2": "1 W at 1.82 Å and 4 Ba (1 at 2.79, 1 at 2.85 and 2 at 2.89 Å)"}, "shortest_distances_of_other_pairs_Å": {"Ba–W": 3.54, "Ba–Ba": 3.82}, "lowest_mixture_of_other_formulas": [{"formula": "Ba2WO5", "space_group": "Pnma", "share_of_atoms": 0.571, "formation_energy_eV_per_atom": -2.951, "structure_is_from": "the Materials Project"}, {"formula": "BaWO4", "space_group": "I4_1/a", "share_of_atoms": 0.429, "formation_energy_eV_per_atom": -2.875, "structure_is_from": "the Materials Project"}], "energy_above_that_mixture_meV_per_atom": -2}, "measured": ["Measured on Ba3W2O9 (R-3c): volume 14.77 Å³/atom (diffraction).", "Measured on Ba3W2O9 (R-3c): volume 14.80 Å³/atom (diffraction)."], "structure": {"cell": {"a": 5.742, "c": 20.9}, "sites": [["Ba", "3a", 0, 0, 0], ["Ba", "6c", 0, 0, 0.2122], ["W", "6c", 0, 0, 0.3944], ["O", "9e", 0.5, 0, 0], ["O", "18h", 0.1584, 0.8416, 0.5624]], "relaxed_in": "r²SCAN", "before_relaxation": {"source": "a calculated one from the Open Quantum Materials Database", "space_group": "R-3m", "cell": {"a": 5.741, "c": 20.85}, "sites": [["Ba", "3a", 0, 0, 0], ["Ba", "6c", 0, 0, 0.2121], ["W", "6c", 0, 0, 0.3949], ["O", "9e", 0.5, 0, 0], ["O", "18h", 0.1603, 0.8397, 0.5613]]}}, "notes_on_the_results": {"notes": ["Through its 12 O, Ba1 shares faces with 8 Ba and 6 W, and corners with 6 Ba. Through its 12 O, Ba2 shares faces with 7 Ba and 4 W, and corners with 9 Ba and 3 W. Through its 6 O, W shares faces with 7 Ba, and corners with 3 Ba and 3 W (W–O–W 180°).", "Another structure of this formula, a measured one (COD 1525098) in space group R-3c, lies 2 meV per atom above the crystal, which counts as a tie, and its volume is about 5% larger.", "No moments survive from a start with parallel spins.", "The band gap is indirect, from a point near k = (0.29, 0, 0.2) to Γ. The least direct gap lies at Γ. Here k is in the reciprocal axes of the conventional cell."]}, "run_times": {"relaxation_and_ground_state": ["The learned potential PET-MAD, first guess at the structure, which DFT may not use (14 atoms): 12 s on 4 vCPUs (Intel Xeon).", "r²SCAN single point, 3 runs (14 atoms): from 6 s (36 k-points) to 10 s (4×4×4 k-mesh, spin-polarised) on 4 vCPUs (AMD EPYC), summing to 24 s.", "r²SCAN relaxation (14 atoms, 4×4×4 k-mesh, 5 steps): 8 s on 4 vCPUs (AMD EPYC).", "r²SCAN single point with band energies, 2 runs (14 atoms, 4×4×4 k-mesh): 8 s (bands at 49 k-points) and 8 s (bands at 18 k-points) on 4 vCPUs (AMD EPYC).", "r²SCAN+SOC single point with band energies (14 atoms, 36 k-points, bands at 9 k-points): 7 s on 16 vCPUs (AMD EPYC).", "Together these used 5.9 vCPU-minutes."]}}